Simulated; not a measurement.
{"formula": "Rb2NaAmBr6", "space_group": "Fm-3m", "property": "refractive index and optical absorption", "method": {"name": "r²SCAN+rVV10 by independent particles, moved to HSE06's gap, without excitons, local fields, phonons or spin–orbit coupling", "program": "dft", "known_error": "We have no test on magnets, and in our tests on 54 other crystals with direct gaps over 1.2 eV, it missed the refractive index measured below the gap by 3% on average."}, "notes": ["Spin–orbit coupling, which is left out, splits a partly filled f shell, and may change the gap and this spectrum markedly.", "The onsets share the error of HSE06's gap. We have no test on such magnets, and in our tests on four magnetic dioxides of actinides HSE06 missed the measured gap by 0.3 eV on average.", "The remaining notes are on the crystal's structure and ground state.", "Nearly all the compounds of Am from which the hull is built are copies of like elements' compounds, so a missing competing phase is likelier than usual.", "A partly filled 5f shell has several states in r²SCAN, and a calculation can end in one that is up to 0.1 eV per atom above the lowest, with another gap and another ranking of the magnetic orders. In our tests against measurement, r²SCAN bound trivalent americium too weakly, by about 0.8 eV for each Am atom, and tetravalent by 0.4. So it can make americium divalent where it really isn't.", "The ground state's moments on americium are the spins alone, without the orbital moments that spin–orbit coupling brings. In trivalent americium, the usual kind, the orbital moment cancels the spin, so americium may really have no moment.", "r²SCAN puts the filled 5f levels of americium too high and the empty ones too low, so the real gap may be much wider than r²SCAN's, as it was by 1.5 to 2 eV in our tests of three dioxides.", "With spin–orbit coupling a gap in r²SCAN+rVV10 is usually too narrow, so it needn't be nearer the real one than the gap without.", "r²SCAN+rVV10 can choose the wrong magnetic order, or give one to a crystal that really has none."], "caution": "Some of these results are doubtful; see the notes after them.", "values": {"refractive_index_at_long_wavelengths": 1.69, "electronic_permittivity": 2.87, "refractive_index_at_589_nm": 1.73, "abbe_number": null, "onset_of_direct_absorption_at_1_per_μm_eV": 2.67, "onset_above_band_gap_eV": 0.12, "onset_of_direct_absorption_at_10_per_μm_eV": 6.2, "direct_absorption_at_589_nm_per_μm": 0, "efficiency_of_an_ideal_solar_cell_0.5_μm_thick_by_direct_absorption_percent": 5.3}, "structure": {"cell": {"a": 11.258}, "sites": [["Rb", "8c", 0.25, 0.25, 0.25], ["Na", "4a", 0, 0, 0], ["Am", "4b", 0.5, 0.5, 0.5], ["Br", "24e", 0.249, 0, 0]], "relaxed_in": "r²SCAN+rVV10", "starting_structure": "a guess, made by putting other elements into another crystal's structure, with its cell estimated from like compounds, by learned potentials and a fit to DFT's volumes"}, "ground_state": {"method": "r²SCAN+rVV10", "program": "dft", "energy_above_hull_meV_per_atom": 59, "magnetic_order": "ferromagnetic", "kind_of_order_is_decided_in_this_method": false}, "notes_on_the_results": {"notes": ["Every transition is moved up by 2.10 eV, which makes the least direct gap 2.64 eV, as in HSE06. The band gap in HSE06 is 2.55 eV, and without phonons nothing is absorbed between the two.", "The transition across r²SCAN+rVV10's least direct gap, at L, is forbidden or nearly so: its Kane energy 2|p|²/m is under 0.01 eV. No transition at that point up to 3.0 eV higher has a mean Kane energy of 1 eV.", "The polarisations' onsets lie close together: their spread, from where one reaches 1 per μm to where all do, is 0.03 eV.", "Up to 10 eV, the mean ε₂, smoothed by 0.1 eV, has 5 peaks, of which the lowest in energy and the most prominent are 0.57 at 2.8 eV, 1.1 at 6.4 eV, 1.3 at 7.2 eV and 3.5 at 8.7 eV.", "The mean index rises by 0.0670 from 656 to 486 nm, for an Abbe number of 11.0, which doesn't count, since the crystal absorbs at or near those wavelengths.", "Sunlight (AM1.5G) offers 5.6 mA/cm² above the band gap of 2.55 eV, of which a film 500 nm thick on a mirror, with no reflection at its front, absorbs 2.6 by direct transitions. With only the radiative loss of a perfect absorber with that gap, a film's efficiency would be 5.3%. That is as uncertain as the absorption near the edge.", "The shift exceeds the gap that it corrects, so the strength of the absorption near the edge is uncertain. Where that absorption is strong, the index is uncertain too, even at long wavelengths. In a magnet one shift for all transitions is crude, and those within an ion's own shell, which colour many such crystals, are missing. Its magnetic order, with its orbitals, has less symmetry than the given structure, and so adds to any difference between polarisations. Domains, or warmth, would average that part out. With Am, spin–orbit coupling could lower the edge by anything from almost nothing to about 1.2 eV, and no value from this spectrum is corrected for that. If p, d or f levels of Am form a band edge, spin–orbit coupling mixes them, which can brighten a weak or forbidden transition, though not one that parity forbids. r²SCAN+rVV10 misplaces the f levels of Am, so the transitions from or to them are unreliable.", "The order of its spins splits polarisations that the given structure makes alike, so the spread of the onsets is unsure, and the birefringence may owe something to that order.", "The remaining notes are on the crystal's structure and ground state.", "The magnetic order is undecided, since the lowest states are too close to rank with confidence.", "A distortion to a lower symmetry strains the crystal by up to 1.5%, which is averaged out in the structure that is given."]}, "run_times": {"this_property": ["HSE06 single point with band energies, 2 runs (10 atoms, 3×3×3 k-mesh, bands at 4 k-points, spin-polarised): 74 s each on 16 vCPUs (AMD EPYC).", "PBEsol+U single point, 2 runs (10 atoms, 2×2×2 k-mesh, spin-polarised): 11 to 13 s each on 4 vCPUs (Intel Xeon).", "PBEsol+U search for the lowest filling of the orbitals (10 atoms, 2×2×2 k-mesh, spin-polarised, light settings): 37 s on 4 vCPUs (Intel Xeon).", "r²SCAN+rVV10 single point with independent-particle optics, 2 runs (10 atoms, 5×5×5 k-mesh, spin-polarised): 47 s (1 k-point for the optics, 30 empty bands) and 87 s (73 empty bands, k·p interpolation between the k-points) on 16 vCPUs.", "Together these used 79 vCPU-minutes."]}}